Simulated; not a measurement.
{"formula": "SrPdCr2O8", "space_group": "P-3", "property": "band gap and magnetic moments under pressure", "method": {"name": "r²SCAN, from cells of slightly less and more volume with the shape and atoms relaxed, at 0 K", "program": "dft", "known_error": "In our tests of r²SCAN on nine mostly stiff crystals without moments, the gap's dE/d ln V was on average 1.0 eV from the measured one and its dE/dP 7 meV per GPa, though a soft crystal's error per GPa can be many times that, and those tests say nothing of a magnet's slopes."}, "notes": ["The remaining notes are on the crystal's structure and ground state.", "r²SCAN can choose the wrong magnetic order, or give one to a crystal that really has none."], "caution": "Some of these results are doubtful; see the notes after them.", "structure": {"cell": {"a": 5.335, "c": 7.07}, "sites": [["Sr", "1a", 0, 0, 0], ["Pd", "1b", 0, 0, 0.5], ["Cr", "2d", "1/3", "2/3", 0.2311], ["O", "2d", "1/3", "2/3", 1.0019], ["O", "6g", 0.0964, 0.3356, 0.3013]], "relaxed_in": "r²SCAN", "starting_structure": "a calculated one from the Alexandria database"}, "values": {"gap_slope_with_pressure_meV_per_GPa": null, "gap_slope_with_log_volume_eV": null, "least_direct_gap_slope_with_log_volume_eV": 4.77, "log_moment_slope_with_log_volume": 0.1, "hydrostatic_bulk_modulus_GPa": 10.6}, "ground_state": {"method": "r²SCAN", "program": "dft", "energy_above_hull_meV_per_atom": 65, "band_gap_eV": 1.24, "magnetic_order": "ferromagnetic", "kind_of_order_is_decided_in_this_method": false}, "notes_on_the_results": {"notes": ["With 2% less and more volume (steps of 0.02 in ln V), and the shape and atoms relaxed, in the same magnetic order, the pressure changes by +0.24 and −0.18 GPa, which is a bulk modulus of 10.6 GPa. Each 1% of volume changes a by 0.66% and c by −0.31%.", "The r²SCAN gap changes by −106 meV when squeezed and by +90 meV when stretched. Those make no single slope, as the top of the valence bands moves to another k-point when stretched. The squeezed side alone gives a dE/d ln V of 5.31 eV and the stretched side 4.48, and neither counts as a result.", "The least direct gap changes by −97 meV when squeezed and by +94 meV when stretched, so its dE/d ln V is 4.77 eV and its dE/dP is −451.3 meV per GPa.", "The integral of the spin density's size, which is 0.18 μB per atom, changes by −0.19% when squeezed and by +0.22% when stretched, so d ln m/d ln V is 0.10. The net moment doesn't change.", "Its elastic constants give a hydrostatic bulk modulus of 9.9 GPa instead, so the modulus and any slopes are rough.", "The remaining notes are on the crystal's structure and ground state.", "The magnetic order is undecided, since the lowest states are too close to rank with confidence.", "The gap depends on the order: in r²SCAN and on the same k-points, another state, with opposed spins and no net moment, has a gap that is 0.05 eV wider.", "Without a U, the gap in r²SCAN of a compound with moments on an open d shell can be several times too narrow."]}, "run_times": {"this_property": ["r²SCAN relaxation in a fixed cell, 7 runs (12 atoms, 294 k-points, spin-polarised): from 9 s (1 step) to 61 s (5 steps) on 16 vCPUs, summing to 3.1 min.", "r²SCAN single point with band energies, 3 runs (12 atoms, 294 k-points, spin-polarised): from 11 s to 22 s (both of those: bands at 52 k-points) on 16 vCPUs, summing to 46 s.", "Together these used 62 vCPU-minutes."]}}